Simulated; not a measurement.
{"material": "amorphous Zr₀.₉Ti₀.₁O₂ on GaN", "family": "amorphous insulators on GaN and silicon carbide", "design": {"channel": "GaN", "host": "Zr", "guest": "Ti", "share": 0.1, "nitrogen": 0}, "what": "one periodic stack of amorphous Zr₀.₉Ti₀.₁O₂ and GaN(0001), with two interfaces", "formula": "Ga120Ti4Zr31H18N120O79", "method": "Quenched from the melt with the learned potential PET-MAD, and partly relaxed in r²SCAN with the channel's inner planes held. The barriers use this stack's line-up, HSE06 edges for the channel, and dielectric-dependent PBE0 edges for the vibrating glass. The channel is two mirrored halves, whose backs are capped with hydrogen and face each other across a gap.", "check_against_measurements": {"summary": "Barriers for holes were compared with 18 photoemission values from three groups, mostly of simple oxides on GaN. A change of insulator within one group's values was 0.63 eV off, against 1.03 eV for predicting no change, but among the metal oxides alone it was hardly better than predicting no change. Barriers for electrons failed the same check (1.6 eV off, no better than no change), and oxynitrides, the interface's own dipole and the other properties are unchecked.", "properties": {"barrier for holes": {"bar": "missed, with an error in a change of 0.63 eV, where 0.5 was allowed and predicting no change gives 1.03", "least_change_taken_as_resolved": "0.65 eV"}}, "failed": {"barrier for electrons": "an error in a change of 1.63 eV, against a bar of 0.50 and 1.60 for predicting no change"}}, "known_limit": "Against 12 measured cases on GaN and SiC, ten of this method's conduction edges were within about 0.8 eV, as often high as low. MgO's was about 3 eV too low, and that of an oxide of Al and Ti 1.5 eV too high. So a change in the barrier for electrons between insulators was no better than predicting none.", "caveats": ["By our own rule, a cell is partly crystallised if its cations' strongest Bragg peak is over half a perfect crystal's. Glassy ones have 0.15 to 0.4 of it, and some lie between.", "The hybrid's gaps of these glasses can miss those of real films by about 2 eV either way. Silica's is 9.9 eV against a measured 8.9 (Afanas'ev and Stesmans, 2000), and MgO's barriers on GaN are 2.3 eV for holes and 0.1 for electrons, against a measured 1.2 and 2.8 (Supardan and colleagues, 2019)."], "against_photoemission": "This very pair wasn't compared. In the check's ZrO₂ on GaN, the insulator's conduction edge over the channel's valence edge is 0.32 eV below one group's measured value, and the barrier for holes is 0.75 eV above one group's measured value. This design may miss by another amount.", "quench_ps": 13.8, "partly_crystallised": false, "strongest_bragg_peak_of_the_cations": 0.381, "barriers_ev": {"electrons": 1.608, "holes": 0.762}, "r2scan_gap_at_one_k_point_ev": 2.413, "largest_force_left_ev_angstrom": 0.076, "structure_from_learned_potential": {"lattice_angstrom": [[9.567, 5.524, 0.0], [-9.567, 5.524, 0.0], [0.0, 0.0, 44.287]], "sites_fractional": [["Ga", 0.0009, 0.4985, 0.6343], ["Ga", 0.1677, 0.8313, 0.6337], ["Ga", 0.0019, 0.9979, 0.6319], ["Ga", 0.1621, 0.3286, 0.6343], ["Ga", 0.3306, 0.657, 0.6353], ["Ga", 0.3342, 0.1687, 0.6342], ["Ga", 0.5022, 0.4986, 0.6334], ["Ga", 0.6672, 0.8327, 0.6261], ["Ga", 0.4974, 0.003, 0.6365], ["Ga", 0.6671, 0.3332, 0.6335], ["Ga", 0.839, 0.6676, 0.6338], ["Ga", 0.8325, 0.1684, 0.6316], ["N", 0.1706, 0.6661, 0.6193], ["N", 0.3327, 0.9999, 0.6199], ["N", 0.1667, 0.1658, 0.6188], ["N", 0.3329, 0.4946, 0.6194], ["N", 0.4974, 0.8319, 0.6215], ["N", 0.5014, 0.3337, 0.6186], ["N", 0.6696, 0.6663, 0.6189], ["N", 0.834, 0.9993, 0.618], ["N", 0.6629, 0.1644, 0.6194], ["N", 0.8349, 0.4997, 0.6192], ["N", 0.0021, 0.8319, 0.6184], ["N", 0.0009, 0.3338, 0.6183], ["Ga", 0.1669, 0.6664, 0.5754], ["Ga", 0.3331, 0.0001, 0.5756], ["Ga", 0.1676, 0.1674, 0.575], ["Ga", 0.3329, 0.499, 0.5753], ["Ga", 0.4972, 0.8333, 0.5751], ["Ga", 0.5001, 0.333, 0.575], ["Ga", 0.6671, 0.6647, 0.5741], ["Ga", 0.8351, 0.0014, 0.5737], ["Ga", 0.6654, 0.1664, 0.5752], ["Ga", 0.8338, 0.4996, 0.5752], ["Ga", 0.0006, 0.8328, 0.5747], ["Ga", 0.0012, 0.3345, 0.5747], ["N", 0.0, 0.5, 0.5604], ["N", 0.1667, 0.8333, 0.5604], ["N", 0.0, 0.0, 0.5604], ["N", 0.1667, 0.3333, 0.5604], ["N", 0.3333, 0.6667, 0.5604], ["N", 0.3333, 0.1667, 0.5604], ["N", 0.5, 0.5, 0.5604], ["N", 0.6667, 0.8333, 0.5604], ["N", 0.5, 0.0, 0.5604], ["N", 0.6667, 0.3333, 0.5604], ["N", 0.8333, 0.6667, 0.5604], ["N", 0.8333, 0.1667, 0.5604], ["Ga", 0.0, 0.5, 0.5163], ["Ga", 0.1667, 0.8333, 0.5163], ["Ga", 0.0, 0.0, 0.5163], ["Ga", 0.1667, 0.3333, 0.5163], ["Ga", 0.3333, 0.6667, 0.5163], ["Ga", 0.3333, 0.1667, 0.5163], ["Ga", 0.5, 0.5, 0.5163], ["Ga", 0.6667, 0.8333, 0.5163], ["Ga", 0.5, 0.0, 0.5163], ["Ga", 0.6667, 0.3333, 0.5163], ["Ga", 0.8333, 0.6667, 0.5163], ["Ga", 0.8333, 0.1667, 0.5163], ["N", 0.1667, 0.6667, 0.5018], ["N", 0.3333, 1.0, 0.5018], ["N", 0.1667, 0.1667, 0.5018], ["N", 0.3333, 0.5, 0.5018], ["N", 0.5, 0.8333, 0.5018], ["N", 0.5, 0.3333, 0.5018], ["N", 0.6667, 0.6667, 0.5018], ["N", 0.8333, 1.0, 0.5018], ["N", 0.6667, 0.1667, 0.5018], ["N", 0.8333, 0.5, 0.5018], ["N", 0.0, 0.8333, 0.5018], ["N", 1.0, 0.3333, 0.5018], ["Ga", 0.1667, 0.6667, 0.4576], ["Ga", 0.3333, 1.0, 0.4576], ["Ga", 0.1667, 0.1667, 0.4576], ["Ga", 0.3333, 0.5, 0.4576], ["Ga", 0.5, 0.8333, 0.4576], ["Ga", 0.5, 0.3333, 0.4576], ["Ga", 0.6667, 0.6667, 0.4576], ["Ga", 0.8333, 1.0, 0.4576], ["Ga", 0.6667, 0.1667, 0.4576], ["Ga", 0.8333, 0.5, 0.4576], ["Ga", 0.0, 0.8333, 0.4576], ["Ga", 1.0, 0.3333, 0.4576], ["N", 0.0, 0.5, 0.4432], ["N", 0.1667, 0.8333, 0.4432], ["N", 0.0, 0.0, 0.4432], ["N", 0.1667, 0.3333, 0.4432], ["N", 0.3333, 0.6667, 0.4432], ["N", 0.3333, 0.1667, 0.4432], ["N", 0.5, 0.5, 0.4432], ["N", 0.6667, 0.8333, 0.4432], ["N", 0.5, 0.0, 0.4432], ["N", 0.6667, 0.3333, 0.4432], ["N", 0.8333, 0.6667, 0.4432], ["N", 0.8333, 0.1667, 0.4432], ["Ga", 0.0, 0.5, 0.399], ["Ga", 0.1667, 0.8333, 0.399], ["Ga", 0.0, 0.0, 0.399], ["Ga", 0.1667, 0.3333, 0.399], ["Ga", 0.3333, 0.6667, 0.399], ["Ga", 0.3333, 0.1667, 0.399], ["Ga", 0.5, 0.5, 0.399], ["Ga", 0.6667, 0.8333, 0.399], ["Ga", 0.5, 0.0, 0.399], ["Ga", 0.6667, 0.3333, 0.399], ["Ga", 0.8333, 0.6667, 0.399], ["Ga", 0.8333, 0.1667, 0.399], ["N", 0.1667, 0.6667, 0.3845], ["N", 0.3333, 1.0, 0.3845], ["N", 0.1667, 0.1667, 0.3845], ["N", 0.3333, 0.5, 0.3845], ["N", 0.5, 0.8333, 0.3845], ["N", 0.5, 0.3333, 0.3845], ["N", 0.6667, 0.6667, 0.3845], ["N", 0.8333, 1.0, 0.3845], ["N", 0.6667, 0.1667, 0.3845], ["N", 0.8333, 0.5, 0.3845], ["N", 0.0, 0.8333, 0.3845], ["N", 1.0, 0.3333, 0.3845], ["H", 0.3333, 1.0, 0.3615], ["H", 0.1667, 0.1667, 0.3615], ["H", 0.3333, 0.5, 0.3615], ["H", 0.5, 0.8333, 0.3615], ["H", 0.6667, 0.6667, 0.3615], ["H", 0.6667, 0.1667, 0.3615], ["H", 0.8333, 0.5, 0.3615], ["H", 0.0, 0.8333, 0.3615], ["H", 1.0, 0.3333, 0.3615], ["Ga", 0.0066, 0.5033, 0.001], ["Ga", 0.1683, 0.8365, 0.9997], ["Ga", 0.0041, 0.0009, 0.001], ["Ga", 0.1764, 0.3395, 0.9984], ["Ga", 0.3413, 0.6714, 0.9969], ["Ga", 0.3402, 0.1709, 0.9989], ["Ga", 0.5075, 0.5036, 0.9997], ["Ga", 0.6749, 0.8401, 0.9996], ["Ga", 0.5066, 0.0076, 0.9997], ["Ga", 0.672, 0.3398, 0.0027], ["Ga", 0.8358, 0.6711, 0.004], ["Ga", 0.8441, 0.1706, 0.0015], ["N", 0.1757, 0.6732, 0.0135], ["N", 0.3374, 0.0031, 0.0137], ["N", 0.172, 0.1701, 0.0132], ["N", 0.3412, 0.5065, 0.0136], ["N", 0.5048, 0.8387, 0.013], ["N", 0.5032, 0.3354, 0.0153], ["N", 0.6677, 0.6717, 0.0153], ["N", 0.8393, 0.0032, 0.0155], ["N", 0.6752, 0.172, 0.0145], ["N", 0.8405, 0.5047, 0.0157], ["N", 0.0047, 0.8367, 0.0161], ["N", 0.0093, 0.3366, 0.0148], ["Ga", 0.1689, 0.6682, 0.058], ["Ga", 0.3338, 0.0006, 0.0581], ["Ga", 0.1676, 0.1676, 0.0579], ["Ga", 0.3343, 0.5013, 0.0578], ["Ga", 0.5001, 0.8334, 0.0577], ["Ga", 0.4997, 0.3335, 0.0589], ["Ga", 0.6658, 0.6672, 0.059], ["Ga", 0.8338, 0.9999, 0.0591], ["Ga", 0.6677, 0.1668, 0.0587], ["Ga", 0.8347, 0.5004, 0.0594], ["Ga", 0.0013, 0.8343, 0.0594], ["Ga", 0.0018, 0.3337, 0.0586], ["N", 0.0, 0.5, 0.0731], ["N", 0.1667, 0.8333, 0.0731], ["N", 0.0, 0.0, 0.0731], ["N", 0.1667, 0.3333, 0.0731], ["N", 0.3333, 0.6667, 0.0731], ["N", 0.3333, 0.1667, 0.0731], ["N", 0.5, 0.5, 0.0731], ["N", 0.6667, 0.8333, 0.0731], ["N", 0.5, 0.0, 0.0731], ["N", 0.6667, 0.3333, 0.0731], ["N", 0.8333, 0.6667, 0.0731], ["N", 0.8333, 0.1667, 0.0731], ["Ga", 0.0, 0.5, 0.1173], ["Ga", 0.1667, 0.8333, 0.1173], ["Ga", 0.0, 0.0, 0.1173], ["Ga", 0.1667, 0.3333, 0.1173], ["Ga", 0.3333, 0.6667, 0.1173], ["Ga", 0.3333, 0.1667, 0.1173], ["Ga", 0.5, 0.5, 0.1173], ["Ga", 0.6667, 0.8333, 0.1173], ["Ga", 0.5, 0.0, 0.1173], ["Ga", 0.6667, 0.3333, 0.1173], ["Ga", 0.8333, 0.6667, 0.1173], ["Ga", 0.8333, 0.1667, 0.1173], ["N", 0.1667, 0.6667, 0.1317], ["N", 0.3333, 1.0, 0.1317], ["N", 0.1667, 0.1667, 0.1317], ["N", 0.3333, 0.5, 0.1317], ["N", 0.5, 0.8333, 0.1317], ["N", 0.5, 0.3333, 0.1317], ["N", 0.6667, 0.6667, 0.1317], ["N", 0.8333, 1.0, 0.1317], ["N", 0.6667, 0.1667, 0.1317], ["N", 0.8333, 0.5, 0.1317], ["N", 0.0, 0.8333, 0.1317], ["N", 1.0, 0.3333, 0.1317], ["Ga", 0.1667, 0.6667, 0.1759], ["Ga", 0.3333, 1.0, 0.1759], ["Ga", 0.1667, 0.1667, 0.1759], ["Ga", 0.3333, 0.5, 0.1759], ["Ga", 0.5, 0.8333, 0.1759], ["Ga", 0.5, 0.3333, 0.1759], ["Ga", 0.6667, 0.6667, 0.1759], ["Ga", 0.8333, 1.0, 0.1759], ["Ga", 0.6667, 0.1667, 0.1759], ["Ga", 0.8333, 0.5, 0.1759], ["Ga", 0.0, 0.8333, 0.1759], ["Ga", 1.0, 0.3333, 0.1759], ["N", 0.0, 0.5, 0.1904], ["N", 0.1667, 0.8333, 0.1904], ["N", 0.0, 0.0, 0.1904], ["N", 0.1667, 0.3333, 0.1904], ["N", 0.3333, 0.6667, 0.1904], ["N", 0.3333, 0.1667, 0.1904], ["N", 0.5, 0.5, 0.1904], ["N", 0.6667, 0.8333, 0.1904], ["N", 0.5, 0.0, 0.1904], ["N", 0.6667, 0.3333, 0.1904], ["N", 0.8333, 0.6667, 0.1904], ["N", 0.8333, 0.1667, 0.1904], ["Ga", 0.0, 0.5, 0.2346], ["Ga", 0.1667, 0.8333, 0.2346], ["Ga", 0.0, 0.0, 0.2346], ["Ga", 0.1667, 0.3333, 0.2346], ["Ga", 0.3333, 0.6667, 0.2346], ["Ga", 0.3333, 0.1667, 0.2346], ["Ga", 0.5, 0.5, 0.2346], ["Ga", 0.6667, 0.8333, 0.2346], ["Ga", 0.5, 0.0, 0.2346], ["Ga", 0.6667, 0.3333, 0.2346], ["Ga", 0.8333, 0.6667, 0.2346], ["Ga", 0.8333, 0.1667, 0.2346], ["N", 0.1667, 0.6667, 0.249], ["N", 0.3333, 1.0, 0.249], ["N", 0.1667, 0.1667, 0.249], ["N", 0.3333, 0.5, 0.249], ["N", 0.5, 0.8333, 0.249], ["N", 0.5, 0.3333, 0.249], ["N", 0.6667, 0.6667, 0.249], ["N", 0.8333, 1.0, 0.249], ["N", 0.6667, 0.1667, 0.249], ["N", 0.8333, 0.5, 0.249], ["N", 0.0, 0.8333, 0.249], ["N", 1.0, 0.3333, 0.249], ["H", 0.3333, 1.0, 0.2721], ["H", 0.1667, 0.1667, 0.2721], ["H", 0.3333, 0.5, 0.2721], ["H", 0.5, 0.8333, 0.2721], ["H", 0.6667, 0.6667, 0.2721], ["H", 0.6667, 0.1667, 0.2721], ["H", 0.8333, 0.5, 0.2721], ["H", 0.0, 0.8333, 0.2721], ["H", 1.0, 0.3333, 0.2721], ["O", 0.7966, 0.7279, 0.7309], ["O", 0.6561, 0.5505, 0.779], ["O", 0.4554, 0.5746, 0.7368], ["O", 0.1511, 0.8147, 0.6755], ["O", 0.0649, 0.1645, 0.7862], ["Zr", 0.6942, 0.5018, 0.7004], ["O", 0.2919, 0.1675, 0.9015], ["O", 0.7874, 0.4566, 0.7375], ["O", 0.0195, 0.1431, 0.9072], ["O", 0.7647, 0.372, 0.9056], ["O", 0.9973, 0.9913, 0.6734], ["O", 0.4888, 0.0087, 0.6782], ["O", 0.1937, 0.6668, 0.7892], ["O", 0.718, 0.0339, 0.9118], ["O", 0.2273, 0.2881, 0.7347], ["O", 0.5987, 0.739, 0.8983], ["Zr", 0.7354, 0.7593, 0.8654], ["Zr", 0.5621, 0.9547, 0.7148], ["Zr", 0.3506, 0.039, 0.9249], ["O", 0.0584, 0.8433, 0.7762], ["O", 0.5211, 0.0413, 0.9579], ["O", 0.9401, 0.9066, 0.8487], ["O", 0.3597, 0.6732, 0.9537], ["Zr", 0.7661, 0.2643, 0.7611], ["O", 0.8779, 0.5661, 0.8025], ["Zr", 0.8772, 0.6437, 0.7623], ["O", 0.2369, 0.054, 0.8046], ["O", 0.411, 0.9521, 0.7921], ["Zr", 0.7011, 0.2176, 0.8648], ["O", 0.7083, 0.8975, 0.8366], ["Zr", 0.0848, 0.0225, 0.8826], ["O", 0.5039, 0.3726, 0.7216], ["O", 0.8445, 0.1661, 0.6718], ["O", 0.3938, 0.8784, 0.9107], ["O", 0.5462, 0.1434, 0.9034], ["O", 0.7484, 0.962, 0.7104], ["O", 0.1571, 0.4511, 0.838], ["Zr", 0.966, 0.1427, 0.6986], ["O", 0.8532, 0.1651, 0.9589], ["O", 0.3723, 0.7087, 0.8561], ["O", 0.5307, 0.4873, 0.9589], ["Zr", 0.3702, 0.6778, 0.7596], ["O", 0.517, 0.5178, 0.6751], ["Ti", 0.6934, 0.4979, 0.9347], ["Zr", 0.6727, 0.4815, 0.8236], ["O", 0.1548, 0.3109, 0.6766], ["O", 0.8932, 0.8818, 0.9074], ["O", 0.9932, 0.3798, 0.9025], ["O", 0.6442, 0.2841, 0.7911], ["Zr", 0.5941, 0.9389, 0.8048], ["O", 0.5806, 0.0696, 0.8362], ["O", 0.6885, 0.354, 0.9607], ["Zr", 0.3378, 0.4581, 0.7004], ["Zr", 0.1059, 0.3384, 0.7614], ["Zr", 0.0707, 0.3034, 0.8717], ["O", 0.8714, 0.4078, 0.8488], ["O", 0.2155, 0.0018, 0.7226], ["Zr", 0.9334, 0.5421, 0.8852], ["O", 0.3522, 0.1797, 0.9569], ["O", 0.8424, 0.6774, 0.6756], ["O", 0.8322, 0.8994, 0.7844], ["Ti", 0.9753, 0.8093, 0.9388], ["O", 0.0317, 0.4961, 0.9609], ["O", 0.5927, 0.1332, 0.7326], ["O", 0.6684, 0.3523, 0.6749], ["O", 0.8777, 0.1754, 0.8505], ["O", 0.3506, 0.1896, 0.675], ["O", 0.4675, 0.7219, 0.8012], ["O", 0.1521, 0.8985, 0.9027], ["O", 0.1449, 0.8543, 0.9585], ["Zr", 0.4537, 0.4096, 0.7662], ["O", 0.0941, 0.6931, 0.8442], ["Zr", 0.2045, 0.8511, 0.8073], ["O", 0.0203, 0.5125, 0.675], ["O", 0.4508, 0.3498, 0.8102], ["Zr", 0.9195, 0.0495, 0.8218], ["Zr", 0.5361, 0.826, 0.9274], ["O", 0.9783, 0.9942, 0.7323], ["Zr", 0.0321, 0.5186, 0.8164], ["O", 0.1952, 0.5213, 0.7321], ["Ti", 0.7784, 0.8772, 0.7463], ["Zr", 0.0149, 0.8518, 0.7025], ["Zr", 0.2714, 0.796, 0.8741], ["Zr", 0.6986, 0.1979, 0.9356], ["O", 0.3604, 0.7998, 0.7254], ["O", 0.1355, 0.6383, 0.9021], ["O", 0.8733, 0.6368, 0.9154], ["Zr", 0.1606, 0.0632, 0.7632], ["O", 0.9338, 0.2415, 0.7339], ["O", 0.5877, 0.8584, 0.7555], ["O", 0.6881, 0.8716, 0.9582], ["O", 0.1126, 0.1651, 0.8496], ["O", 0.0274, 0.6948, 0.727], ["O", 0.7968, 0.6105, 0.859], ["Ti", 0.8698, 0.0307, 0.9326], ["Zr", 0.3817, 0.5671, 0.8304], ["O", 0.9636, 0.3851, 0.7816], ["O", 0.3054, 0.9579, 0.8472], ["Zr", 0.1629, 0.5025, 0.9315], ["O", 0.3814, 0.1905, 0.7608], ["O", 0.7596, 0.1038, 0.7867], ["Zr", 0.4164, 0.1556, 0.7125], ["O", 0.587, 0.2967, 0.8483], ["O", 0.2618, 0.4217, 0.8992], ["O", 0.9752, 0.9728, 0.9593], ["O", 0.2153, 0.3653, 0.957], ["O", 0.573, 0.5951, 0.8407], ["Zr", 0.1582, 0.6499, 0.7016], ["O", 0.8255, 0.6789, 0.9628], ["Zr", 0.4534, 0.1543, 0.8133], ["O", 0.3183, 0.62, 0.6769], ["O", 0.3044, 0.4703, 0.7853], ["O", 0.5595, 0.4395, 0.9077], ["Zr", 0.3626, 0.3484, 0.9272]]}, "structure_after_r2scan": {"lattice_angstrom": [[9.567, 5.524, 0.0], [-9.567, 5.524, 0.0], [0.0, 0.0, 44.287]], "sites_fractional": [["Ga", 0.9984, 0.497, 0.634], ["Ga", 0.1647, 0.8306, 0.6343], ["Ga", 0.9995, 0.9973, 0.6323], ["Ga", 0.1594, 0.3266, 0.6338], ["Ga", 0.3279, 0.6565, 0.6357], ["Ga", 0.3328, 0.1658, 0.6344], ["Ga", 0.4977, 0.4971, 0.6335], ["Ga", 0.666, 0.8316, 0.6264], ["Ga", 0.4964, 0.9978, 0.6347], ["Ga", 0.665, 0.333, 0.6337], ["Ga", 0.8352, 0.6655, 0.634], ["Ga", 0.8309, 0.1672, 0.6318], ["N", 0.1682, 0.6658, 0.6196], ["N", 0.3308, 0.9975, 0.6197], ["N", 0.1655, 0.1639, 0.6189], ["N", 0.3297, 0.4939, 0.6194], ["N", 0.4954, 0.8273, 0.6202], ["N", 0.4985, 0.3325, 0.6188], ["N", 0.6663, 0.6641, 0.619], ["N", 0.8323, 0.9984, 0.6179], ["N", 0.6618, 0.1645, 0.6193], ["N", 0.8329, 0.4991, 0.619], ["N", 0.9991, 0.8308, 0.6187], ["N", 0.9988, 0.3327, 0.6181], ["Ga", 0.1669, 0.6667, 0.5756], ["Ga", 0.3324, 0.9997, 0.5756], ["Ga", 0.1674, 0.1671, 0.5751], ["Ga", 0.3325, 0.4991, 0.5754], ["Ga", 0.4971, 0.8324, 0.5749], ["Ga", 0.4996, 0.3328, 0.5752], ["Ga", 0.6668, 0.6645, 0.5744], ["Ga", 0.8349, 0.0013, 0.5738], ["Ga", 0.6656, 0.1668, 0.5753], ["Ga", 0.8336, 0.4997, 0.5753], ["Ga", 0.0003, 0.8327, 0.575], ["Ga", 0.0008, 0.3343, 0.5747], ["N", 0.0, 0.5, 0.5604], ["N", 0.1667, 0.8333, 0.5604], ["N", 0.0, 0.0, 0.5604], ["N", 0.1667, 0.3333, 0.5604], ["N", 0.3333, 0.6667, 0.5604], ["N", 0.3333, 0.1667, 0.5604], ["N", 0.5, 0.5, 0.5604], ["N", 0.6667, 0.8333, 0.5604], ["N", 0.5, 0.0, 0.5604], ["N", 0.6667, 0.3333, 0.5604], ["N", 0.8333, 0.6667, 0.5604], ["N", 0.8333, 0.1667, 0.5604], ["Ga", 0.0, 0.5, 0.5163], ["Ga", 0.1667, 0.8333, 0.5163], ["Ga", 0.0, 0.0, 0.5163], ["Ga", 0.1667, 0.3333, 0.5163], ["Ga", 0.3333, 0.6667, 0.5163], ["Ga", 0.3333, 0.1667, 0.5163], ["Ga", 0.5, 0.5, 0.5163], ["Ga", 0.6667, 0.8333, 0.5163], ["Ga", 0.5, 0.0, 0.5163], ["Ga", 0.6667, 0.3333, 0.5163], ["Ga", 0.8333, 0.6667, 0.5163], ["Ga", 0.8333, 0.1667, 0.5163], ["N", 0.1667, 0.6667, 0.5018], ["N", 0.3333, 1.0, 0.5018], ["N", 0.1667, 0.1667, 0.5018], ["N", 0.3333, 0.5, 0.5018], ["N", 0.5, 0.8333, 0.5018], ["N", 0.5, 0.3333, 0.5018], ["N", 0.6667, 0.6667, 0.5018], ["N", 0.8333, 1.0, 0.5018], ["N", 0.6667, 0.1667, 0.5018], ["N", 0.8333, 0.5, 0.5018], ["N", 0.0, 0.8333, 0.5018], ["N", 1.0, 0.3333, 0.5018], ["Ga", 0.1667, 0.6667, 0.4576], ["Ga", 0.3333, 1.0, 0.4576], ["Ga", 0.1667, 0.1667, 0.4576], ["Ga", 0.3333, 0.5, 0.4576], ["Ga", 0.5, 0.8333, 0.4576], ["Ga", 0.5, 0.3333, 0.4576], ["Ga", 0.6667, 0.6667, 0.4576], ["Ga", 0.8333, 1.0, 0.4576], ["Ga", 0.6667, 0.1667, 0.4576], ["Ga", 0.8333, 0.5, 0.4576], ["Ga", 0.0, 0.8333, 0.4576], ["Ga", 1.0, 0.3333, 0.4576], ["N", 0.0, 0.5, 0.4432], ["N", 0.1667, 0.8333, 0.4432], ["N", 0.0, 0.0, 0.4432], ["N", 0.1667, 0.3333, 0.4432], ["N", 0.3333, 0.6667, 0.4432], ["N", 0.3333, 0.1667, 0.4432], ["N", 0.5, 0.5, 0.4432], ["N", 0.6667, 0.8333, 0.4432], ["N", 0.5, 0.0, 0.4432], ["N", 0.6667, 0.3333, 0.4432], ["N", 0.8333, 0.6667, 0.4432], ["N", 0.8333, 0.1667, 0.4432], ["Ga", 0.0, 0.5, 0.399], ["Ga", 0.1667, 0.8333, 0.399], ["Ga", 0.0, 0.0, 0.399], ["Ga", 0.1667, 0.3333, 0.399], ["Ga", 0.3333, 0.6667, 0.399], ["Ga", 0.3333, 0.1667, 0.399], ["Ga", 0.5, 0.5, 0.399], ["Ga", 0.6667, 0.8333, 0.399], ["Ga", 0.5, 0.0, 0.399], ["Ga", 0.6667, 0.3333, 0.399], ["Ga", 0.8333, 0.6667, 0.399], ["Ga", 0.8333, 0.1667, 0.399], ["N", 0.1667, 0.6667, 0.3845], ["N", 0.3333, 1.0, 0.3845], ["N", 0.1667, 0.1667, 0.3845], ["N", 0.3333, 0.5, 0.3845], ["N", 0.5, 0.8333, 0.3845], ["N", 0.5, 0.3333, 0.3845], ["N", 0.6667, 0.6667, 0.3845], ["N", 0.8333, 1.0, 0.3845], ["N", 0.6667, 0.1667, 0.3845], ["N", 0.8333, 0.5, 0.3845], ["N", 0.0, 0.8333, 0.3845], ["N", 1.0, 0.3333, 0.3845], ["H", 0.3333, 1.0, 0.3615], ["H", 0.1667, 0.1667, 0.3615], ["H", 0.3333, 0.5, 0.3615], ["H", 0.5, 0.8333, 0.3615], ["H", 0.6667, 0.6667, 0.3615], ["H", 0.6667, 0.1667, 0.3615], ["H", 0.8333, 0.5, 0.3615], ["H", 0.0, 0.8333, 0.3615], ["H", 1.0, 0.3333, 0.3615], ["Ga", 0.0032, 0.502, 0.001], ["Ga", 0.1646, 0.8365, 0.9995], ["Ga", 0.9999, 0.9997, 0.0003], ["Ga", 0.1721, 0.3378, 0.9983], ["Ga", 0.3362, 0.6693, 0.9971], ["Ga", 0.3366, 0.1702, 0.9993], ["Ga", 0.5026, 0.5032, 0.0007], ["Ga", 0.6704, 0.8384, 0.9995], ["Ga", 0.5008, 0.004, 0.0001], ["Ga", 0.6688, 0.339, 0.0025], ["Ga", 0.8329, 0.671, 0.0044], ["Ga", 0.8397, 0.1695, 0.0009], ["N", 0.1718, 0.6726, 0.0134], ["N", 0.3336, 0.0024, 0.014], ["N", 0.1681, 0.1686, 0.0131], ["N", 0.336, 0.5048, 0.0139], ["N", 0.5008, 0.8362, 0.0133], ["N", 0.5006, 0.3352, 0.0154], ["N", 0.6645, 0.6711, 0.0157], ["N", 0.8355, 0.0022, 0.0151], ["N", 0.6709, 0.1706, 0.0141], ["N", 0.8372, 0.5038, 0.0155], ["N", 0.0017, 0.8369, 0.0161], ["N", 0.0053, 0.3348, 0.0147], ["Ga", 0.1684, 0.6682, 0.0579], ["Ga", 0.3331, 0.0003, 0.0582], ["Ga", 0.1668, 0.1673, 0.0578], ["Ga", 0.3334, 0.501, 0.058], ["Ga", 0.4996, 0.833, 0.0578], ["Ga", 0.4994, 0.3333, 0.059], ["Ga", 0.6654, 0.6674, 0.0592], ["Ga", 0.8335, 0.9999, 0.0588], ["Ga", 0.6673, 0.1667, 0.0586], ["Ga", 0.8343, 0.5003, 0.0593], ["Ga", 0.0011, 0.8346, 0.0594], ["Ga", 0.0012, 0.3332, 0.0585], ["N", 0.0, 0.5, 0.0731], ["N", 0.1667, 0.8333, 0.0731], ["N", 0.0, 0.0, 0.0731], ["N", 0.1667, 0.3333, 0.0731], ["N", 0.3333, 0.6667, 0.0731], ["N", 0.3333, 0.1667, 0.0731], ["N", 0.5, 0.5, 0.0731], ["N", 0.6667, 0.8333, 0.0731], ["N", 0.5, 0.0, 0.0731], ["N", 0.6667, 0.3333, 0.0731], ["N", 0.8333, 0.6667, 0.0731], ["N", 0.8333, 0.1667, 0.0731], ["Ga", 0.0, 0.5, 0.1173], ["Ga", 0.1667, 0.8333, 0.1173], ["Ga", 0.0, 0.0, 0.1173], ["Ga", 0.1667, 0.3333, 0.1173], ["Ga", 0.3333, 0.6667, 0.1173], ["Ga", 0.3333, 0.1667, 0.1173], ["Ga", 0.5, 0.5, 0.1173], ["Ga", 0.6667, 0.8333, 0.1173], ["Ga", 0.5, 0.0, 0.1173], ["Ga", 0.6667, 0.3333, 0.1173], ["Ga", 0.8333, 0.6667, 0.1173], ["Ga", 0.8333, 0.1667, 0.1173], ["N", 0.1667, 0.6667, 0.1317], ["N", 0.3333, 1.0, 0.1317], ["N", 0.1667, 0.1667, 0.1317], ["N", 0.3333, 0.5, 0.1317], ["N", 0.5, 0.8333, 0.1317], ["N", 0.5, 0.3333, 0.1317], ["N", 0.6667, 0.6667, 0.1317], ["N", 0.8333, 1.0, 0.1317], ["N", 0.6667, 0.1667, 0.1317], ["N", 0.8333, 0.5, 0.1317], ["N", 0.0, 0.8333, 0.1317], ["N", 1.0, 0.3333, 0.1317], ["Ga", 0.1667, 0.6667, 0.1759], ["Ga", 0.3333, 1.0, 0.1759], ["Ga", 0.1667, 0.1667, 0.1759], ["Ga", 0.3333, 0.5, 0.1759], ["Ga", 0.5, 0.8333, 0.1759], ["Ga", 0.5, 0.3333, 0.1759], ["Ga", 0.6667, 0.6667, 0.1759], ["Ga", 0.8333, 1.0, 0.1759], ["Ga", 0.6667, 0.1667, 0.1759], ["Ga", 0.8333, 0.5, 0.1759], ["Ga", 0.0, 0.8333, 0.1759], ["Ga", 1.0, 0.3333, 0.1759], ["N", 0.0, 0.5, 0.1904], ["N", 0.1667, 0.8333, 0.1904], ["N", 0.0, 0.0, 0.1904], ["N", 0.1667, 0.3333, 0.1904], ["N", 0.3333, 0.6667, 0.1904], ["N", 0.3333, 0.1667, 0.1904], ["N", 0.5, 0.5, 0.1904], ["N", 0.6667, 0.8333, 0.1904], ["N", 0.5, 0.0, 0.1904], ["N", 0.6667, 0.3333, 0.1904], ["N", 0.8333, 0.6667, 0.1904], ["N", 0.8333, 0.1667, 0.1904], ["Ga", 0.0, 0.5, 0.2346], ["Ga", 0.1667, 0.8333, 0.2346], ["Ga", 0.0, 0.0, 0.2346], ["Ga", 0.1667, 0.3333, 0.2346], ["Ga", 0.3333, 0.6667, 0.2346], ["Ga", 0.3333, 0.1667, 0.2346], ["Ga", 0.5, 0.5, 0.2346], ["Ga", 0.6667, 0.8333, 0.2346], ["Ga", 0.5, 0.0, 0.2346], ["Ga", 0.6667, 0.3333, 0.2346], ["Ga", 0.8333, 0.6667, 0.2346], ["Ga", 0.8333, 0.1667, 0.2346], ["N", 0.1667, 0.6667, 0.249], ["N", 0.3333, 1.0, 0.249], ["N", 0.1667, 0.1667, 0.249], ["N", 0.3333, 0.5, 0.249], ["N", 0.5, 0.8333, 0.249], ["N", 0.5, 0.3333, 0.249], ["N", 0.6667, 0.6667, 0.249], ["N", 0.8333, 1.0, 0.249], ["N", 0.6667, 0.1667, 0.249], ["N", 0.8333, 0.5, 0.249], ["N", 0.0, 0.8333, 0.249], ["N", 1.0, 0.3333, 0.249], ["H", 0.3333, 1.0, 0.2721], ["H", 0.1667, 0.1667, 0.2721], ["H", 0.3333, 0.5, 0.2721], ["H", 0.5, 0.8333, 0.2721], ["H", 0.6667, 0.6667, 0.2721], ["H", 0.6667, 0.1667, 0.2721], ["H", 0.8333, 0.5, 0.2721], ["H", 0.0, 0.8333, 0.2721], ["H", 1.0, 0.3333, 0.2721], ["O", 0.7702, 0.7135, 0.7311], ["O", 0.6349, 0.5421, 0.7802], ["O", 0.4323, 0.5649, 0.7379], ["O", 0.1364, 0.8097, 0.6758], ["O", 0.0393, 0.1551, 0.7865], ["Zr", 0.6741, 0.5003, 0.7006], ["O", 0.2656, 0.1517, 0.903], ["O", 0.7625, 0.4473, 0.738], ["O", 0.9956, 0.1292, 0.9062], ["O", 0.7509, 0.3444, 0.9034], ["O", 0.9889, 0.9885, 0.6737], ["O", 0.487, 0.9752, 0.6752], ["O", 0.1679, 0.6549, 0.7893], ["O", 0.6994, 0.0273, 0.9119], ["O", 0.1858, 0.269, 0.7325], ["O", 0.5796, 0.7315, 0.8991], ["Zr", 0.7117, 0.7468, 0.8657], ["Zr", 0.541, 0.9431, 0.7149], ["Zr", 0.3262, 0.0239, 0.9264], ["O", 0.0331, 0.8312, 0.7764], ["O", 0.5035, 0.0245, 0.9583], ["O", 0.9154, 0.8936, 0.8491], ["O", 0.3484, 0.669, 0.9542], ["Zr", 0.7407, 0.255, 0.7606], ["O", 0.8547, 0.556, 0.803], ["Zr", 0.8541, 0.6333, 0.7627], ["O", 0.2125, 0.0422, 0.8048], ["O", 0.3844, 0.94, 0.7926], ["Zr", 0.6821, 0.205, 0.8646], ["O", 0.6861, 0.8866, 0.8363], ["Zr", 0.0633, 0.0088, 0.8822], ["O", 0.4801, 0.3681, 0.7222], ["O", 0.8451, 0.1629, 0.6717], ["O", 0.3727, 0.867, 0.9106], ["O", 0.5195, 0.1313, 0.905], ["O", 0.7297, 0.9546, 0.7112], ["O", 0.1331, 0.4375, 0.8377], ["Zr", 0.9618, 0.1407, 0.7], ["O", 0.8391, 0.159, 0.9585], ["O", 0.3468, 0.6948, 0.8566], ["O", 0.5188, 0.49, 0.9596], ["Zr", 0.3456, 0.6682, 0.7603], ["O", 0.5021, 0.5131, 0.6753], ["Ti", 0.6738, 0.4978, 0.9374], ["Zr", 0.6503, 0.4694, 0.8248], ["O", 0.1491, 0.3072, 0.6756], ["O", 0.8751, 0.8676, 0.9082], ["O", 0.9874, 0.3777, 0.9021], ["O", 0.6145, 0.2694, 0.7906], ["Zr", 0.5696, 0.9279, 0.8053], ["O", 0.5527, 0.0531, 0.837], ["O", 0.6779, 0.3522, 0.9602], ["Zr", 0.3207, 0.4561, 0.7005], ["Zr", 0.0808, 0.3292, 0.7614], ["Zr", 0.0544, 0.2916, 0.8717], ["O", 0.8465, 0.3965, 0.8481], ["O", 0.1931, 0.9931, 0.7239], ["Zr", 0.9129, 0.5284, 0.8855], ["O", 0.3458, 0.1779, 0.9575], ["O", 0.8274, 0.6743, 0.6755], ["O", 0.8113, 0.892, 0.7842], ["Ti", 0.9635, 0.8031, 0.9379], ["O", 0.0232, 0.4928, 0.9609], ["O", 0.5642, 0.1242, 0.7315], ["O", 0.6637, 0.36, 0.6745], ["O", 0.8575, 0.1665, 0.8506], ["O", 0.3457, 0.1714, 0.6752], ["O", 0.4419, 0.7107, 0.8018], ["O", 0.1257, 0.8825, 0.9034], ["O", 0.1411, 0.8581, 0.9585], ["Zr", 0.4356, 0.4059, 0.7676], ["O", 0.0699, 0.679, 0.8449], ["Zr", 0.1789, 0.84, 0.8076], ["O", 0.0112, 0.5073, 0.6745], ["O", 0.4283, 0.3409, 0.8115], ["Zr", 0.896, 0.0371, 0.8222], ["Zr", 0.5191, 0.8221, 0.9279], ["O", 0.955, 0.9794, 0.7323], ["Zr", 0.0076, 0.5063, 0.8166], ["O", 0.1743, 0.5132, 0.7321], ["Ti", 0.7528, 0.8646, 0.7463], ["Zr", 0.9968, 0.844, 0.7028], ["Zr", 0.2483, 0.7845, 0.8744], ["Zr", 0.6765, 0.1867, 0.9353], ["O", 0.3373, 0.7912, 0.7262], ["O", 0.1146, 0.6311, 0.9028], ["O", 0.8539, 0.6193, 0.9168], ["Zr", 0.1314, 0.0515, 0.764], ["O", 0.909, 0.2307, 0.7341], ["O", 0.5637, 0.8436, 0.7558], ["O", 0.6764, 0.8661, 0.9581], ["O", 0.0915, 0.1515, 0.8493], ["O", 0.0049, 0.6845, 0.7266], ["O", 0.7736, 0.5984, 0.8601], ["Ti", 0.852, 0.0222, 0.9332], ["Zr", 0.3576, 0.5542, 0.8307], ["O", 0.937, 0.3742, 0.7814], ["O", 0.2753, 0.9466, 0.8479], ["Zr", 0.1508, 0.4968, 0.9311], ["O", 0.3512, 0.1875, 0.7616], ["O", 0.7299, 0.0921, 0.7858], ["Zr", 0.3933, 0.1519, 0.7161], ["O", 0.5648, 0.2838, 0.8487], ["O", 0.247, 0.409, 0.8986], ["O", 0.967, 0.971, 0.9588], ["O", 0.2041, 0.3602, 0.9568], ["O", 0.5508, 0.5851, 0.8412], ["Zr", 0.1411, 0.6455, 0.702], ["O", 0.8174, 0.6805, 0.9636], ["Zr", 0.4286, 0.1423, 0.8145], ["O", 0.3072, 0.6162, 0.6771], ["O", 0.2808, 0.4585, 0.7854], ["O", 0.5455, 0.4259, 0.9089], ["Zr", 0.3471, 0.3374, 0.9269]]}, "definitions": "The barrier for holes is the channel's valence edge less the insulator's, and that for electrons is the insulator's conduction edge less the channel's. By our own rule, the glass's valence edge passes over one filled level for every 20 anions, which in oxides usually puts it 0.2 to 0.7 eV under the highest, and with nitrogen can put it further. Its conduction edge passes over up to as many empty levels that are spread over fewer than ten atoms.", "run_times": ["r²SCAN and HSE06 on the channel's crystal (4 atoms): 11 s on 16 vCPUs (Intel Xeon).", "melt, quench and vibrations of the glass with PET-MAD, 6 runs (99 atoms): 1,673 to 2,534 s each on 4 vCPUs (AMD EPYC, Intel Xeon).", "r²SCAN relaxation of the glass in the DFT code, 6 runs (99 atoms): 88 to 442 s each on 16 vCPUs (AMD EPYC, Intel Xeon).", "levels of the glass in the DFT code, once with HSE06 and twice with dielectric-dependent PBE0, 6 runs (99 atoms): 208 to 513 s each on 16 vCPUs (AMD EPYC, Intel Xeon).", "melt and quench of the insulator on the channel with PET-MAD, 10 runs (282 atoms): 1,177 to 1,842 s each on 16 vCPUs (AMD EPYC).", "r²SCAN relaxation of the stack in the DFT code, 10 runs (372 atoms): 334 to 825 s each on 16 vCPUs (AMD EPYC, Intel Xeon)."]}